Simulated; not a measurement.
{"formula": "C6H4N2S3", "space_group": "Cc", "property": "band gap under pressure", "method": {"name": "r²SCAN+rVV10, from cells of slightly less and more volume with the shape and atoms relaxed, at 0 K", "program": "dft", "known_error": "In our tests of r²SCAN on nine mostly stiff crystals without moments, the gap's dE/d ln V was on average 1.0 eV from the measured one and its dE/dP 7 meV per GPa, though a soft crystal's error per GPa can be many times that."}, "notes": ["Its molecules, chains or layers are only weakly bound to one another, so the modulus, and any slope per GPa, is rough.", "The remaining notes are on the crystal's structure and ground state.", "In a crystal of molecules, the gap in r²SCAN+rVV10 was typically 35 to 45% narrower than by G₀W₀ in our tests."], "caution": "Some of these results are doubtful; see the notes after them.", "values": {"gap_slope_with_pressure_meV_per_GPa": -40.0, "gap_slope_with_log_volume_eV": 0.5, "least_direct_gap_slope_with_log_volume_eV": 0.44, "hydrostatic_bulk_modulus_GPa": 12.5}, "structure": {"cell": {"a": 5.164, "b": 13.592, "c": 10.793, "beta": 93.84}, "sites": [["C", "4a", 0, 0.0081, 0], ["C", "4a", 0.0406, 0.2687, 0.692], ["C", "4a", 0.0914, 0.1544, 0.8353], ["C", "4a", 0.1588, 0.4053, 0.0738], ["C", "4a", 0.2209, 0.4876, 0.1427], ["C", "4a", 0.3256, 0.2103, 0.2537], ["H", "4a", 0.0159, 0.3502, 0.0926], ["H", "4a", 0.0965, 0.3074, 0.6105], ["H", "4a", 0.126, 0.4909, 0.725], ["H", "4a", 0.1753, 0.1569, 0.2294], ["N", "4a", 0.1902, 0.1921, 0.7378], ["N", "4a", 0.4143, 0.4552, 0.6017], ["S", "4a", 0.2513, 0.0585, 0.9184], ["S", "4a", 0.3097, 0.7113, 0.8775], ["S", "4a", 0.3481, 0.4, 0.951]], "relaxed_in": "r²SCAN+rVV10", "starting_structure": "a measured one from the Crystallography Open Database"}, "ground_state": {"method": "r²SCAN+rVV10", "program": "dft", "energy_above_hull_meV_per_atom": 288, "band_gap_eV": 3.08, "magnetic_order": "none"}, "notes_on_the_results": {"notes": ["With 2% less and more volume (steps of 0.02 in ln V), and the shape and atoms relaxed, the pressure changes by +0.27 and −0.23 GPa, which is a bulk modulus of 12.5 GPa. Each 1% of volume changes a by 0.35%, b by 0.21% and c by 0.42%, and the angles too.", "The r²SCAN+rVV10 gap changes by −10 meV when squeezed and by +10 meV when stretched, so dE/d ln V is 0.50 eV and dE/dP is −40.0 meV per GPa.", "The least direct gap changes by −9 meV when squeezed and by +8 meV when stretched, so its dE/d ln V is 0.44 eV and its dE/dP is −35.4 meV per GPa.", "A slope of under 1 eV in the volume is within the method's error, so even its sign is unsure."]}, "run_times": {"this_property": ["r²SCAN+rVV10 relaxation in a fixed cell, 9 runs (30 atoms, 108 k-points): from 18 s (4 steps) to 68 s (7 steps) on 16 vCPUs, summing to 6.1 min.", "r²SCAN+rVV10 single point with band energies, 3 runs (30 atoms, 30 k-points, bands at 64 k-points): 18 to 25 s each on 16 vCPUs (Intel Xeon), summing to 65 s.", "Together these used 1.9 vCPU-hours."]}}